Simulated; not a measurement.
{"formula": "AuTiS2", "space_group": "R-3m", "property": "optical response and colour of a metal", "method": {"name": "r²SCAN", "program": "dft", "known_error": "In our tests on 21 metals, its reflectance near 633 nm missed the measured one by 4 percentage points in the median, but by 19 to 28 in copper, TiN and AuAl₂, and in an earlier test by 38 in VN."}, "notes": ["The spectrum is that of independent particles, without local fields or spin–orbit coupling. The free electrons' damping isn't calculated, but taken as 0.1 eV. The transitions between bands are smeared by 0.1 eV, and their lifetimes, which would smooth peaks and dips, are left out.", "A reflectance is a flat surface's at normal incidence, and the colour is that of its mirror reflection in daylight. They and ε are means over polarisations. The film is free-standing and has that mean ε, and the sunlight is AM1.5G. The sphere is far smaller than the wavelength, and a value for a range is a mean over photon energy. The dip is the lowest clear local minimum from 390 to 750 nm, and its place is only rough.", "r²SCAN puts the filled d bands of Au too high, so any transitions from them begin too low, in a true metal by some tenths of an eV.", "The lowest plasmon is taken as the first energy at which ε₁ rises through zero with an ε₂ under 2, or under 5 if that zero is sharp. The strongest peak of energy loss can lie far higher. Over 8 eV ε₁ often grazes zero, so the plasmon can be many eV wide, and another zero could have counted. Its energy hasn't been tested against measurement."], "values": {"unscreened_plasma_energy_of_free_electrons_eV": 3.73, "least_unscreened_plasma_energy_over_polarisations_eV": 3.6, "polarisation_of_plasmon_and_onset": "none, as they are those of the mean ε", "lowest_plasmon_eV": 19.4, "interband_onset_eV": 0.54, "reflectance_percent": {"450 nm": 26, "550 nm": 35, "633 nm": 32, "650 nm": 32}, "permittivity_at_633_nm": {"ε1": 4.6, "ε2": 7.9}, "dip_in_reflectance": {"wavelength_nm": 440, "reflectance_percent": 26}, "interband_ε2": {"0.5 eV": 0.46, "0.75 eV": 5.1, "1 eV": 7.9, "1.25 eV": 10, "1.5 eV": 11, "2 eV": 7.9, "3 eV": 5.2, "5 eV": 9.3}, "colour_CIELAB": {"L*": 65, "a*": -5, "b*": 11, "C*": 12}, "sunlight_absorbed_by_an_opaque_piece_percent": 62, "daylight_through_a_10_nm_film_percent": 47, "width_of_hyperbolic_range_eV": 0.0, "absorption_of_a_small_sphere_in_water_um2_per_um3": {"400 to 700 nm": 16, "700 to 1350 nm": 9.0}, "mean_interband_ε2_from_800_to_2500_nm": 7.4}, "structure": {"cell": {"a": 3.403, "c": 22.563}, "sites": [["Au", "3a", 0, 0, 0], ["Ti", "3b", 0, 0, 0.5], ["S", "6c", 0, 0, 0.1031]], "relaxed_in": "r²SCAN", "starting_structure": "a calculated one from the Alexandria database"}, "ground_state": {"method": "r²SCAN", "program": "dft", "energy_above_hull_meV_per_atom": 61, "magnetic_order": "none"}, "notes_on_the_results": {"notes": ["The free electrons' plasma energy is 3.73 eV (3.6 across c and 4.0 along c). The mean ε₁ first rises through zero at 0.88 eV, but with an ε₂ of 8.2 that is too damped to count as a plasmon. The lowest zero that is sharp, or has little loss, is the plasmon at 19.40 eV.", "Up to 8 eV, the mean ε₂ of the transitions between bands has local peaks of 11 at 1.5 eV and 12 at 4.0 eV. It first reaches 1 at 0.54 eV. A clear window, in which it stays under 1 just above the plasmon, is looked for only where the plasmon lies under 5 eV.", "At 633 nm, depending on the polarisation, it reflects 36% across c and 26% along c, a contrast of 10 points.", "Between 0.5 and 5 eV, a small sphere of it in water absorbs with its most prominent peak at 2.51 eV, where its cross-section for each volume is 22 μm² per μm³ and ε is 1.1 + 6.3i for the polarisation that absorbs most. By 5 eV that cross-section has risen further, to 48. The sphere's plasmon needs ε₁ near −3.5 and a small ε₂.", "From 6.78 eV to 7.53 eV, ε₁ is negative for one polarisation and positive for another, and that is the widest of several such stretches. But to count as hyperbolic it has to be larger in size than ε₂ in both, and no such range is 0.05 eV wide. Within that stretch it comes nearest at 6.94 eV, where ε is 0.36 + 3.3i across c and −0.82 + 7.4i along c."]}, "run_times": {"this_property": ["r²SCAN single point with independent-particle optics (4 atoms, 800 k-points, 50 bands, k·p interpolation between the k-points): 26 s on 4 vCPUs (AMD EPYC)."]}}